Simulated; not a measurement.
{"material": "amorphous SiO₂/largely crystalline HfO₂ with an oxide layer of 50% Po and 50% Zr", "family": "dipole layers between amorphous silica and largely crystalline hafnia", "design": {"dopant": "Zr", "codopant": "Po", "share": 50}, "added_cations_1e14_per_cm2": {"Po": 3.63, "Zr": 3.63}, "method": "Learned potentials made this structure. NEP89 quenched the two films, and PET-MAD relaxed them, and then, with every mass set to 25 u, melted the middle of the stack at 5000 K, held it at 3200 K for 4.5 ps, cooled it to 1400 K in 9 ps and then to 100 K, and relaxed it. r²SCAN at 500 eV (PAW, Γ point, dipole correction) then relaxed it for up to 12 steps, towards 0.12 eV/Å. Atoms tagged 0 stayed where the potentials put them, and those tagged 2 moved as one body. The undoped stacks' and crystalline oxides' values were calculated beforehand in the DFT code, with the same PAW files. A threshold shift is the vacuum step of a blank, which is the same stack with a layer of HfO₂, less this stack's.", "check_against_measurements": "This method missed its check: for six elements, differences between mean shifts were 0.32 V off, where 0.25 was allowed and predicting no change gives 0.44. That supports a large change's direction, and not its size. The other quantities are unchecked. No measured shift was compared for Po. No measured shift was compared for Zr.", "limits": "There is no silicon channel, gate metal or fixed charge, and the layer was put at the interface by hand. The potentials have no explicit long-range electrostatics. PET-MAD's energies favour large dipoles more than r²SCAN's do, so it probably exaggerates differences between layers. The slab's free faces can set its gap. The melt's height is fixed by an assumed volume for each oxide, which the added thickness mostly repeats.", "note": "This is one small glass. Its step scatters from glass to glass by 0.6 to 1.2 V, depending on the layer, so only the mean of many is a prediction. A state's shares are as the DFT code divides it among the atoms, and another division would give other shares.", "zero_of_the_shifts": "The blank only adds HfO₂ to HfO₂, which should shift nothing, yet its vacuum step lies 0.26 ± 0.05 V from that of the stack with no layer, for an unknown cause. So the zero of these shifts is unsure by about that much, and those from the blank were mostly more negative than the measured ones.", "threshold_shift_of_all_cells_V": {"mean": -0.656, "standard_error": 0.065, "cells": 125, "mean_from_the_stack_with_no_layer": -0.385}, "r2SCAN": {"vacuum_step_hafnia_less_silica_eV": -0.311, "slab_gap_eV": 3.363, "highest_filled_state_shares": {"O": 0.95, "Si": 0.0, "Hf": 0.05, "Po": 0.0, "Zr": 0.0}, "lowest_empty_state_shares": {"O": 0.5, "Si": 0.05, "Hf": 0.03, "Po": 0.41, "Zr": 0.02}, "threshold_shift_V": -1.04, "largest_force_left_eV_per_angstrom": 0.051, "dopants": {"Po": {"effective_coordination_number": 3.53, "oxygen_bond_angstrom": 2.052, "share_of_its_oxygens_on_Si": 0.23, "share_of_its_oxygens_on_Hf": 0.69}, "Zr": {"effective_coordination_number": 5.29, "oxygen_bond_angstrom": 2.081, "share_of_its_oxygens_on_Si": 0.17, "share_of_its_oxygens_on_Hf": 0.67}}, "Si_O_Si_bridges": 44, "oxygens_on_one_Si": 8, "O_O_bonds": 0}, "structure_from_the_learned_potentials": {"cell_angstrom": [10.5, 10.5, 29.0], "elements": "O O O O Si O O Si O Si O Si O O O O O Si Si O O Si Si Si O Si O O O Si O O O Si Si O O O Si O Si O O Si O Si O O Si O O O O O Si O O O O O O Si O Si Si O O O Si O O Si O O Hf O O O O O Hf O Hf Hf O O O Hf Hf O Hf Hf O O Hf Hf O O O O O O O O O Hf O O Hf Hf O O O O O O O Hf O O O Hf Hf Hf O Hf Hf O O O Hf O O O Hf O O O Hf O Hf O Hf O O O O O O O O Po Po O O Zr O Po O Zr O O O Po Zr O O Zr", "tags": "111010101100111010101010011111110101000001110000000000011001110011110001112212122212112122222111111122121221212212112121112111222212211221112122111111111111111111111111", "positions_angstrom": [[3.013, 5.555, 11.436], [8.077, 8.26, 9.733], [6.562, 3.949, 14.254], [5.884, 2.443, 5.453], [2.421, 9.403, 13.096], [0.564, 1.267, 5.368], [10.034, 1.114, 11.454], [8.22, 1.629, 8.253], [8.533, 5.788, 9.296], [4.062, 5.182, 10.244], [4.979, 0.571, 7.218], [3.121, 4.092, 7.636], [4.183, 3.576, 15.264], [0.763, 9.751, 9.584], [0.094, 6.162, 16.357], [8.508, 2.124, 5.213], [9.853, 9.092, 11.644], [9.2, 8.319, 5.83], [1.638, 8.471, 9.002], [8.0, 7.351, 5.224], [5.489, 1.035, 9.743], [5.835, 0.018, 8.471], [8.566, 8.161, 11.294], [1.862, 1.843, 8.73], [3.276, 1.653, 5.584], [4.501, 7.835, 8.961], [8.379, 2.112, 9.762], [3.151, 5.024, 8.928], [0.874, 6.441, 12.688], [1.985, 6.823, 11.588], [7.583, 4.66, 11.852], [1.341, 7.247, 10.098], [7.012, 6.582, 7.501], [8.722, 5.268, 10.841], [3.934, 6.487, 6.123], [3.21, 8.747, 9.321], [9.583, 1.3, 7.45], [5.411, 6.386, 5.428], [4.66, 1.943, 6.403], [0.157, 7.94, 5.181], [6.974, 6.236, 5.9], [1.688, 10.356, 12.003], [3.055, 1.864, 9.832], [9.784, 2.419, 10.466], [1.915, 0.639, 7.639], [9.534, 1.0, 5.846], [1.792, 3.168, 7.768], [2.84, 7.321, 5.264], [8.152, 7.243, 8.461], [7.395, 0.229, 8.065], [2.162, 9.77, 5.378], [4.149, 7.168, 7.564], [7.429, 4.682, 5.582], [3.195, 5.057, 6.348], [1.643, 8.293, 5.761], [4.834, 3.765, 10.419], [3.762, 10.099, 13.689], [9.048, 9.944, 5.579], [7.467, 2.858, 7.495], [9.041, 6.659, 11.613], [4.897, 6.612, 9.991], [4.525, 2.108, 10.595], [4.41, 3.12, 7.492], [1.981, 0.748, 5.993], [7.818, 3.861, 13.279], [0.507, 2.079, 9.522], [5.667, 8.946, 8.792], [2.538, 2.179, 13.723], [7.337, 3.072, 5.887], [9.196, 7.953, 7.433], [1.437, 8.235, 7.358], [0.375, 10.214, 11.103], [6.247, 0.268, 13.777], [3.585, 0.314, 19.08], [2.095, 0.476, 23.391], [0.342, 6.874, 23.815], [3.34, 0.94, 16.056], [2.098, 9.722, 21.807], [3.787, 3.361, 20.191], [5.596, 9.73, 21.803], [9.094, 0.477, 23.389], [5.595, 7.203, 22.004], [8.985, 9.539, 19.293], [5.595, 0.48, 23.388], [5.952, 0.879, 18.591], [8.066, 2.333, 12.723], [5.595, 1.953, 21.998], [4.263, 1.68, 17.651], [7.346, 8.316, 22.287], [7.346, 4.434, 23.76], [5.595, 5.729, 23.392], [0.346, 3.062, 22.289], [3.846, 4.433, 23.764], [0.42, 2.987, 20.135], [4.387, 1.657, 14.254], [1.961, 4.177, 19.644], [6.411, 8.304, 15.213], [7.672, 3.354, 17.273], [0.969, 5.833, 20.043], [2.176, 8.014, 18.163], [0.345, 4.432, 23.76], [9.096, 7.198, 21.994], [0.998, 3.747, 15.465], [7.348, 6.876, 23.814], [2.434, 5.398, 18.012], [7.346, 3.066, 22.286], [2.095, 7.195, 22.001], [1.406, 8.992, 14.271], [3.844, 8.314, 22.291], [9.136, 3.102, 19.226], [7.345, 9.684, 23.762], [0.344, 9.682, 23.758], [9.2, 7.773, 18.167], [2.095, 1.945, 21.999], [5.035, 3.57, 17.907], [4.692, 5.848, 16.57], [3.843, 6.875, 23.819], [5.552, 4.22, 19.727], [9.096, 1.948, 22.0], [8.372, 1.05, 15.489], [0.813, 0.111, 18.35], [5.453, 9.654, 19.546], [3.844, 3.066, 22.289], [7.475, 1.21, 17.221], [4.627, 1.866, 12.169], [2.104, 9.511, 19.555], [2.095, 5.726, 23.393], [5.594, 4.481, 21.805], [3.844, 1.625, 23.815], [3.846, 9.683, 23.764], [6.034, 4.252, 16.177], [7.344, 1.627, 23.813], [9.093, 9.726, 21.804], [7.298, 8.874, 20.108], [4.079, 7.046, 18.108], [9.096, 4.475, 21.803], [0.345, 1.623, 23.818], [3.84, 8.45, 20.152], [7.991, 7.85, 16.411], [5.771, 1.796, 16.122], [9.095, 5.728, 23.386], [7.338, 3.386, 20.132], [0.346, 8.311, 22.286], [2.097, 4.474, 21.808], [9.831, 3.999, 10.885], [8.659, 1.09, 19.054], [5.118, 6.051, 19.417], [0.272, 8.62, 20.062], [2.86, 8.072, 12.222], [2.393, 6.35, 15.035], [5.337, 8.528, 17.934], [5.68, 8.852, 13.457], [8.546, 0.56, 13.61], [9.672, 4.899, 18.393], [7.427, 8.736, 12.262], [9.384, 4.483, 16.388], [2.322, 2.706, 17.829], [1.106, 1.387, 16.742], [7.646, 5.764, 16.316], [0.434, 6.751, 18.441], [9.161, 4.269, 14.163], [10.464, 1.443, 14.137], [7.944, 9.714, 17.438], [0.812, 3.134, 13.497], [0.606, 7.198, 14.555], [9.979, 2.59, 17.323], [9.298, 8.101, 15.026], [2.819, 4.807, 16.075]]}, "structure_after_r2SCAN": {"cell_angstrom": [10.5, 10.5, 29.0], "elements": "O O O O Si O O Si O Si O Si O O O O O Si Si O O Si Si Si O Si O O O Si O O O Si Si O O O Si O Si O O Si O Si O O Si O O O O O Si O O O O O O Si O Si Si O O O Si O O Si O O Hf O O O O O Hf O Hf Hf O O O Hf Hf O Hf Hf O O Hf Hf O O O O O O O O O Hf O O Hf Hf O O O O O O O Hf O O O Hf Hf Hf O Hf Hf O O O Hf O O O Hf O O O Hf O Hf O Hf O O O O O O O O Po Po O O Zr O Po O Zr O O O Po Zr O O Zr", "tags": "111010101100111010101010011111110101000001110000000000011001110011110001112212122212112122222111111122121221212212112121112111222212211221112122111111111111111111111111", "positions_angstrom": [[2.979, 5.507, 11.42], [8.045, 8.254, 9.714], [6.337, 3.757, 14.053], [5.884, 2.443, 5.453], [2.276, 9.324, 13.064], [0.564, 1.267, 5.368], [9.959, 1.028, 11.372], [8.22, 1.629, 8.253], [8.557, 5.794, 9.275], [4.05, 5.172, 10.245], [4.979, 0.571, 7.218], [3.121, 4.092, 7.636], [3.945, 3.555, 14.995], [0.689, 9.692, 9.534], [-0.254, 6.099, 16.132], [8.508, 2.124, 5.213], [9.813, 8.998, 11.627], [9.2, 8.319, 5.83], [1.614, 8.44, 8.991], [8.0, 7.351, 5.224], [5.509, 1.047, 9.72], [5.835, 0.018, 8.471], [8.48, 8.129, 11.285], [1.862, 1.843, 8.73], [3.276, 1.653, 5.584], [4.478, 7.835, 8.966], [8.358, 2.126, 9.745], [3.153, 5.028, 8.92], [0.742, 6.326, 12.558], [1.912, 6.744, 11.545], [7.431, 4.564, 11.688], [1.318, 7.189, 10.044], [7.012, 6.582, 7.501], [8.641, 5.227, 10.812], [3.934, 6.487, 6.123], [3.179, 8.735, 9.334], [9.583, 1.3, 7.45], [5.411, 6.386, 5.428], [4.66, 1.943, 6.403], [0.157, 7.94, 5.181], [6.974, 6.236, 5.9], [1.628, 10.276, 11.924], [3.067, 1.855, 9.801], [9.758, 2.391, 10.456], [1.915, 0.639, 7.639], [9.534, 1.0, 5.846], [1.792, 3.168, 7.768], [2.84, 7.321, 5.264], [8.152, 7.243, 8.461], [7.395, 0.229, 8.065], [2.162, 9.77, 5.378], [4.149, 7.168, 7.564], [7.429, 4.682, 5.582], [3.195, 5.057, 6.348], [1.643, 8.293, 5.761], [4.825, 3.757, 10.407], [3.622, 10.009, 13.652], [9.048, 9.944, 5.579], [7.467, 2.858, 7.495], [8.85, 6.607, 11.652], [4.872, 6.616, 10.006], [4.527, 2.103, 10.552], [4.41, 3.12, 7.492], [1.981, 0.748, 5.993], [7.625, 3.739, 13.111], [0.529, 2.101, 9.553], [5.637, 8.955, 8.813], [2.384, 2.138, 13.387], [7.337, 3.072, 5.887], [9.196, 7.953, 7.433], [1.437, 8.235, 7.358], [0.299, 10.138, 11.054], [6.136, 0.202, 13.671], [3.203, 0.174, 18.834], [1.737, 0.294, 23.104], [-0.015, 6.693, 23.528], [2.894, 0.965, 15.872], [1.74, 9.541, 21.519], [3.459, 3.187, 19.888], [5.238, 9.548, 21.516], [8.736, 0.295, 23.102], [5.238, 7.021, 21.717], [8.668, 9.467, 19.024], [5.237, 0.298, 23.1], [5.589, 0.797, 18.413], [7.976, 2.23, 12.558], [5.237, 1.771, 21.71], [3.884, 1.592, 17.488], [6.988, 8.135, 22.0], [6.988, 4.252, 23.473], [5.237, 5.547, 23.105], [-0.011, 2.88, 22.002], [3.488, 4.252, 23.476], [0.059, 2.863, 19.864], [4.182, 1.622, 14.125], [1.616, 4.033, 19.396], [6.098, 8.163, 14.95], [7.33, 3.272, 17.03], [0.577, 5.673, 19.788], [1.806, 7.912, 17.9], [-0.013, 4.25, 23.473], [8.738, 7.016, 21.707], [0.816, 3.675, 15.267], [6.99, 6.695, 23.527], [2.15, 5.305, 17.82], [6.988, 2.885, 21.999], [1.737, 7.013, 21.714], [1.194, 8.93, 14.177], [3.486, 8.133, 22.004], [8.77, 3.068, 18.998], [6.988, 9.503, 23.475], [-0.014, 9.5, 23.47], [8.839, 7.708, 17.904], [1.737, 1.764, 21.712], [4.69, 3.484, 17.606], [4.412, 5.795, 16.362], [3.485, 6.693, 23.532], [5.199, 4.108, 19.458], [8.738, 1.766, 21.712], [8.145, 1.228, 15.324], [0.394, -0.018, 18.177], [5.109, 9.546, 19.303], [3.487, 2.884, 22.001], [7.09, 1.108, 17.011], [4.614, 1.797, 12.105], [1.739, 9.372, 19.314], [1.737, 5.544, 23.105], [5.237, 4.299, 21.518], [3.487, 1.444, 23.528], [3.489, 9.502, 23.477], [5.762, 4.246, 15.95], [6.986, 1.445, 23.525], [8.735, 9.544, 21.517], [6.96, 8.789, 19.794], [3.745, 6.984, 17.914], [8.738, 4.293, 21.516], [-0.013, 1.442, 23.531], [3.492, 8.277, 19.852], [7.708, 7.773, 16.148], [5.376, 1.582, 15.927], [8.737, 5.546, 23.099], [6.951, 3.229, 19.856], [-0.012, 8.13, 21.999], [1.74, 4.292, 21.52], [9.774, 3.979, 10.879], [8.327, 1.03, 18.746], [4.856, 5.949, 19.142], [-0.087, 8.434, 19.787], [2.76, 7.986, 12.221], [2.106, 6.326, 14.936], [4.991, 8.461, 17.664], [5.504, 8.855, 13.226], [8.376, 0.499, 13.546], [9.22, 4.888, 18.168], [7.334, 8.784, 12.174], [9.074, 4.409, 16.169], [1.962, 2.596, 17.68], [0.738, 1.288, 16.597], [7.335, 5.693, 16.029], [0.065, 6.662, 18.242], [8.933, 4.218, 13.986], [10.349, 1.327, 14.031], [7.625, 9.653, 17.11], [0.648, 3.02, 13.362], [0.345, 7.134, 14.393], [9.749, 2.645, 17.136], [9.028, 8.104, 14.784], [2.587, 4.742, 15.9]]}, "run_times": ["melt and quench of 2 cells with the learned potential PET-MAD, 64 runs (168 atoms): 2,238 to 5,325 s each on 4 vCPUs (AMD EPYC, Intel Xeon).", "r²SCAN relaxation, 127 runs (168 atoms): 553 to 5,381 s each on 16 vCPUs (AMD EPYC, Intel Xeon).", "HSE06 single point, 4 runs (168 atoms): 785 to 1,457 s each on 16 vCPUs (AMD EPYC, Intel Xeon)."]}